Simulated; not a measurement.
{"formula": "Tl4Sb2O5", "space_group": "Cm", "property": "refractive index and optical absorption", "method": {"name": "r²SCAN by independent particles, moved to HSE06's gap, without excitons, local fields, phonons or spin–orbit coupling", "program": "dft", "known_error": "In our tests on 54 crystals with direct gaps over 1.2 eV, it missed the refractive index measured below the gap by 3% on average, while Abbe numbers were about a quarter too high, and absorption near the edge was often only half the measured."}, "notes": ["Local fields would lower the index and the absorption most for light polarised perpendicular to its layers. In our tests on four layered semiconductors, that index less the one within the layers was 0.2 to 0.6 too high, so a large birefringence may be half the real one, and a small one many times too small or of the wrong sign. If p, d or f levels of Tl and Sb form a band edge, spin–orbit coupling mixes them, which can brighten a weak or forbidden transition, though not one that parity forbids, and can shrink the spread between polarisations.", "The onsets share the error of HSE06's gap. In our tests on 150 semiconductors to which it gave 1 to 4 eV, HSE06 missed the measured gap by 0.3 eV on average, and was up to about 1 eV too narrow in ionic ones.", "Coordinates of k are in the reciprocal axes of the conventional cell.", "The remaining notes are on the crystal's structure and ground state.", "The gap in r²SCAN is typically 20 to 30% too narrow, by our tests.", "With spin–orbit coupling a gap in r²SCAN is usually too narrow, so it needn't be nearer the real one than the gap without."], "caution": "Some of these results are doubtful; see the notes after them.", "values": {"refractive_index_at_long_wavelengths": 2.28, "electronic_permittivity": 5.2, "refractive_index_at_589_nm": 2.45, "refractive_index_at_589_nm_by_polarisation": {"at 29° from a": 2.39, "along b": 2.48, "at 35° from c": 2.48}, "birefringence_at_long_wavelengths": 0.089, "birefringence_at_589_nm": 0.092, "abbe_number": null, "onset_of_direct_absorption_at_1_per_μm_eV": 2.94, "onset_above_band_gap_eV": 0.5, "onset_of_direct_absorption_at_10_per_μm_eV": 3.22, "direct_absorption_at_589_nm_per_μm": 0, "efficiency_of_an_ideal_solar_cell_0.5_μm_thick_by_direct_absorption_percent": 4.3}, "structure": {"cell": {"a": 11.546, "b": 6.088, "c": 7.451, "beta": 96.39}, "sites": [["Tl", "2a", 0, 0, 0], ["Tl", "2a", 0.1363, 0, 0.4984], ["Tl", "2a", 0.4159, 0, 0.282], ["Tl", "2a", 0.8125, 0, 0.5747], ["Sb", "2a", 0.467, 0, 0.7475], ["Sb", "2a", 0.6893, 0, 0.1203], ["O", "2a", 0.6337, 0, 0.8568], ["O", "4b", 0.0932, 0.265, 0.1979], ["O", "4b", 0.4751, 0.2339, 0.5723]], "relaxed_in": "r²SCAN", "starting_structure": "a calculated one from the Open Quantum Materials Database"}, "ground_state": {"method": "r²SCAN", "program": "dft", "energy_above_hull_meV_per_atom": 57, "magnetic_order": "none"}, "notes_on_the_results": {"notes": ["Every transition is moved up by 0.46 eV, which makes the least direct gap 2.89 eV, as in HSE06. The band gap in HSE06 is 2.44 eV, and without phonons nothing is absorbed between the two.", "The transition across r²SCAN's least direct gap, at the zone-boundary point k = (1, 0, 0), is weak: its Kane energy 2|p|²/m is 0.06 eV, as a mean over polarisations. The first transition at that point whose mean Kane energy is 1 eV or more lies 1.09 eV higher.", "Some polarisation reaches 1 per μm at 2.92 eV, and at 3.10 eV all of them do, a spread of 0.18 eV. The first polarisation lies at 25° from c and the last along b, 90° apart.", "Up to 10 eV, the mean ε₂, smoothed by 0.1 eV, has peaks of 7.3 at 4.2 eV, 6.9 at 5.0 eV and 6.8 at 5.4 eV.", "The mean index rises by 0.1649 from 656 to 486 nm, for an Abbe number of 8.8, which doesn't count, since with phonons the crystal would absorb some of that light across its indirect gap.", "Sunlight (AM1.5G) offers 7.0 mA/cm² above the band gap of 2.44 eV, of which a film 500 nm thick on a mirror, with no reflection at its front, absorbs 2.2 by direct transitions. With only the radiative loss of a perfect absorber with that gap, a film's efficiency would be 4.3%. With so indirect a gap a real film also absorbs with a phonon's help, as silicon does, and could be far more efficient.", "Spin–orbit coupling, which is left out, narrows the least direct gap by 0.14 eV, and may move the onsets by as much.", "The remaining notes are on the crystal's structure and ground state.", "The crystal's relaxation moved far from the starting structure."]}, "run_times": {"this_property": ["HSE06 single point with band energies (11 atoms, 36 k-points, bands at 4 k-points): 41 s on 16 vCPUs (Intel Xeon).", "r²SCAN single point with independent-particle optics (11 atoms, 72 k-points, 36-point k-mesh for the optics, 105 bands, k·p interpolation between the k-points): 82 s on 4 vCPUs (Intel Xeon).", "r²SCAN single point with independent-particle optics (11 atoms, 72 k-points, 1 k-point for the optics, 20 empty bands): 46 s on 4 vCPUs (Intel Xeon).", "Together these used 19 vCPU-minutes."]}}